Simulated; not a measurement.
{"step": "CH2C(CH)N* → CH2CCH* + N*", "face": "θ-CuAl₂(101)", "about": "Part of a network of reactions for the thermal atomic layer deposition of CuAl2 on itself. The slab was cut from the crystal at rev-vdW-DF2's lattice (a = 6.044, c = 4.870 Å), and is 6.3 Å thick, with its lowest 42% of atoms held and Al and Cu outermost. In rev-vdW-DF2 its surface energy is 20% above that of the lowest face that was tried, (001), at chemical potentials midway between those of the film's equilibria with its two neighbouring solids. In rev-vdW-DF2's tests of this slab with Cl, CO and an adatom, a finer k-mesh than the energies' moved an energy of adsorption by up to 0.03 eV (2.5%), a wider cell (where the site was the same) by 0.01 eV (1.1%), and more held layers by 0.11 eV (10.4%), where the percentages are of those energies' mean size. By rev-vdW-DF2's static energies this ending would take up more Al even at the film's Al-poor limit, so a lone fragment here binds to a face that would probably be partly covered. The film is taken to be this form of the crystal, though it may grow in another, or be amorphous.", "method": "Plane-wave PAW DFT in our DFT code. rev-vdW-DF2 made the structures and vibrations, from starts that learned potentials proposed, and r²SCAN+rVV10, optB88-vdW and RPBE are single points on those structures. optB88-vdW is close kin to rev-vdW-DF2, so their agreement shows little, and RPBE has no dispersion, so it binds large fragments too weakly. A star marks what is adsorbed. Each fragment is alone in its cell on a clean face, where a film that grows is crowded and rough. Energies are electronic, with no zero-point energy unless they say so. The slab is Al48Cu24, with its lowest 30 atoms held, in a cell of 1.41 nm² by 22.5 Å, with a dipole correction. Its k-mesh is 2×2 shifted for structures and 3×3 shifted for energies, which are extrapolated from a Gaussian smearing of 0.2 eV. Each energy had a search for lower electronic states. rev-vdW-DF2's also tested for a magnet, and the other methods have spin only where it found one. Wavenumbers are with the slab held still, so by the reduced mass the stretch of a bond to one of its atoms is too low, by up to about half where that atom is much the lighter. Reactants and products are each at their lowest found, and apart, from runs that aren't among those timed here. Atoms count as bonded within 1.22 times the sum of their covalent radii plus 0.1 Å, and hollows of different stacking aren't told apart.", "search": "The learned potential PET-MAD began 18 scans and 40 guesses with the bonds half made, and refined the lowest, which it also tried at 24 other places. Another learned potential climbed from 32 copies of the lowest tops. DFT tried 1 of the lowest paths, and a lower one may exist. Moves between sites and conformers are taken to be faster than the step. One calculator jumped between all these structures, which is the likely cause of any warning on its trajectory's energy.", "known_errors": ["Against 15 barriers of small molecules on Ru, Rh, Ir and NiAl, derived from measurements (three are those of functionals that match molecular beams, one of them RPBE), the mean absolute error was 0.41 eV (46% of the mean size) in rev-vdW-DF2, 0.50 (55%) in r²SCAN+rVV10, 0.35 (39%) in optB88-vdW and 0.16 (18%) in RPBE. On average rev-vdW-DF2 put the 7 from the gas 0.56 eV (77%) too low, the 5 splittings on the surface 0.29 eV (31%) too low and the 3 recombinations 0.28 eV (22%) too high. In rev-vdW-DF2, 29 differences between them of over 0.2 eV (0.87 on average) were 58% off, and 86% had the right sign. So rev-vdW-DF2 missed our pass mark (0.2 eV and 25%, with differences under 50% off and 85% right in sign). RPBE met it. Trends between faces are barely tested. No measured case had a halogen, a precursor or a large ligand, or was on Mo or a silicide.", "A random 162 steps were searched again on PET-MAD alone, about three times as hard and from another seed. In rev-vdW-DF2 its top was over 0.1 eV lower (about 14% of a typical barrier) in 24, and that much higher in 11. Only 10 of the lower ones were converged saddles that lead to the products, and those were at most 0.5 eV lower.", "As a test of the program alone, VASP made r²SCAN+rVV10 single points on the same structures for 1099 steps of smaller fragments without spin. Its barriers differed from our DFT code's by a mean 0.004 eV (0.6% of their mean size), and by at most 0.03."], "outcome": "The top is a saddle that was converged on DFT's forces, with a negative curvature along its mode. DFT relaxations from its two sides gave the structures before and after it. Those could stop at 0.05 eV/Å, so either may be a shelf and no true minimum.", "top_above_the_reactants_eV": {"rev-vdW-DF2": 1.03, "r²SCAN+rVV10": 1.03, "optB88-vdW": 0.92, "RPBE": 0.91, "range": "0.12 eV, 12% of their mean size (0.11 eV without RPBE)"}, "reaction_energy_eV": {"rev-vdW-DF2": -0.03, "r²SCAN+rVV10": -0.01, "optB88-vdW": -0.17, "RPBE": -0.1, "range": "0.16 eV, of values near zero (0.16 eV without RPBE)", "signs": "too near zero to tell"}, "rates": {"about": "By transition-state theory, at kT/h over the highest in free energy of the top and the two sides, with no tunnelling, diffusion or count of equivalent paths. Where two fragments meet, a constant is per site, and is to be multiplied by both coverages. The adsorbate's atoms vibrate harmonically on a rigid slab, with imaginary modes and those under 50 cm⁻¹ raised to that, which understates the entropy of what is loosely bound.", "°C": [200, 300, 400], "forward": {"rev-vdW-DF2_zero_point_change_to_the_top_eV": -0.11, "rev-vdW-DF2_prefactor_over_the_top_at_300_°C_per_s": "4.3e+13", "log10_rate_constant_per_s": {"rev-vdW-DF2": [3.7, 5.5, 6.8], "r²SCAN+rVV10": [3.6, 5.5, 6.8], "optB88-vdW": [4.8, 6.5, 7.6], "RPBE": [4.9, 6.5, 7.7], "range": [1.3, 1.0, 0.9], "range_without_RPBE": [1.2, 1.0, 0.8]}}, "backward": {"rev-vdW-DF2_zero_point_change_to_the_top_eV": -0.04, "rev-vdW-DF2_prefactor_over_the_top_at_300_°C_per_s": "2.7e+13", "log10_rate_constant_per_s": {"rev-vdW-DF2": [2.5, 4.5, 5.9], "r²SCAN+rVV10": [2.7, 4.7, 6.0], "optB88-vdW": [2.2, 4.2, 5.6], "RPBE": [3.0, 4.9, 6.2], "range": [0.8, 0.7, 0.6], "range_without_RPBE": [0.5, 0.5, 0.4]}}}, "in_rev-vdW-DF2": {"apart": {"CH2C(CH)N*": "C to 1 Al and 1 Cu; C to 1 Al; N to 3 Al", "CH2CCH*": "C to 1 Al and 1 Cu (×2); C to 1 Al", "N*": "N to 4 Al"}, "along_the_path": {"before": {"eV_against_the_top_on_the_structures_mesh": -0.85, "parting_C3–N7_Å": 1.43, "bonded": "C to 1 Al and 1 Cu; C to 2 Al; C to 1 Al; N to 4 Al"}, "top": {"eV_against_the_top_on_the_structures_mesh": 0.0, "parting_C3–N7_Å": 2.05, "bonded": "C to 1 Al and 1 Cu; C to 1 Al (×2); N to 4 Al"}, "after": {"eV_against_the_top_on_the_structures_mesh": -0.64, "parting_C3–N7_Å": 2.87, "bonded": "C to 1 Al and 1 Cu; C to 1 Al; N to 4 Al"}}, "at_the_top": {"bonds_to_the_slab_Å": {"C1–Al(s)": [2.02], "C1–Cu(s)": [2.26], "C3–Al(s)": [2.54], "C4–Al(s)": [2.09], "N7–Al(s)": [1.88, 1.91, 1.98, 1.99]}, "own_bonds_Å": {"C1–H2": 1.1, "C1–C3": 1.32, "C3–C4": 1.42, "C4–H5": 1.1, "C4–H6": 1.1}, "bader_charge_e": -3.25, "bader_charges_e": {"C1": -0.53, "H2": 0.08, "C3": -0.19, "C4": -0.45, "H5": 0.06, "H6": 0.06, "N7": -2.28}, "work_function_eV": {"clean": 4.6, "with_it": 4.22}, "d_band_centre_of_the_bonded_atoms_when_clean_eV": -3.3, "largest_move_of_a_slab_atom_Å": 0.86, "wavenumbers_cm-1": "399i 105 171 199 347 370 431 500 567 570 607 752 840 935 977 1015 1351 1609 2951 3013 3047", "structure_Å": "C1 0.00 0.00 1.51; H2 0.62 0.04 2.41; C3 -1.08 -0.76 1.48; C4 -1.97 -1.78 1.89; H5 -1.47 -2.67 2.30; H6 -2.78 -1.43 2.55; N7 -1.89 -0.19 -0.32; Cu(s) 1.15 -0.86 -0.23; Al(s) -0.54 1.23 0.00; Al(s) -2.85 -1.89 0.00; Al(s) -0.98 -0.78 -1.89; Al(s) -3.33 1.01 -0.42"}}, "notes_on_the_results": {"doubts": ["N* moves an atom of the slab by 0.82 Å, so it doesn't simply lie on the face as that was cut.", "The top moves an atom of the slab by 0.86 Å, so it doesn't simply lie on the face as that was cut."]}, "run_times": ["a search for a fragment's poses with the learned potential PET-MAD (79 atoms): 881 s on 16 vCPUs (Intel Xeon).", "a search for a step's saddles with the learned potential PET-MAD (79 atoms): 411 s on 16 vCPUs (AMD EPYC).", "rev-vdW-DF2 search for a saddle and its ends in our DFT code, with the learned potential PET-MAD choosing the steps (79 atoms): 260 s on 16 vCPUs (AMD EPYC).", "rev-vdW-DF2 relaxation of a slab in our DFT code (72 atoms): 53 s on 16 vCPUs (Intel Xeon).", "rev-vdW-DF2 single point on a slab in our DFT code, with a search for lower electronic states, 3 runs (72 to 79 atoms): 18 to 276 s each on 16 vCPUs (AMD EPYC, Intel Xeon).", "r²SCAN+rVV10 single point on a slab in our DFT code, with a search for lower electronic states, 2 runs (72 to 79 atoms): 152 to 351 s each on 16 vCPUs (Intel Xeon).", "optB88-vdW single point on a slab in our DFT code, with a search for lower electronic states, 2 runs (72 to 79 atoms): 28 to 65 s each on 16 vCPUs (AMD EPYC, Intel Xeon).", "RPBE single point on a slab in our DFT code, with a search for lower electronic states, 2 runs (72 to 79 atoms): 21 to 37 s each on 16 vCPUs (AMD EPYC).", "searches for saddles and their ends with a learned potential, and not DFT (79 atoms): 7 s on one shared H100.", "rev-vdW-DF2 force constants of an adsorbate by finite differences in our DFT code, 2 runs (79 atoms): 229 to 433 s each on 16 vCPUs (AMD EPYC)."]}